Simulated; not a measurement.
{"formula": "La3YIr2", "space_group": "C2/m", "property": "electric field gradients and quadrupole couplings", "method": {"name": "r²SCAN", "program": "dft", "known_error": "These runs use the DFT code's usual PAW data, as the ground state did."}, "notes": ["The gradients are for atoms at rest. Vzz is the tensor's principal value of largest size. A coupling is the size of eQVzz/h, for the isotope's tabulated quadrupole moment Q (Stone, IAEA, INDC(NDS)-0833, 2021). A site's number counts its element's sites in the structure's order.", "Spin–orbit coupling is left out, which can move the gradients at and beside Ir. In our tests it moved some heavy elements' by next to nothing, and Bi's in Bi₂Se₃ by over half.", "At La1, La2, La3 and Y, a coarser mesh of k-points may change the gradient by up to a quarter, or by 0.04 × 10²¹ V/m² where it is small.", "The gradients are those of the magnetic state, whose order, uneven filling of the orbitals or slight distortion can give a site a gradient or an asymmetry that the structure's symmetry forbids. Where it makes a site's atoms differ, the largest is given. An NQR line leaves out the hyperfine field of that order, which would split it."], "caution": "Some of these results are doubtful; see the notes after them.", "values": {"sites": {"La1": {"Vzz_1e21_V_per_m2": 5.3, "asymmetry": 0.59, "isotope": "139La", "quadrupole_coupling_size_MHz": 26.4, "highest_NQR_line_MHz": 5.45}, "La2": {"Vzz_1e21_V_per_m2": -7.24, "asymmetry": 0.94, "isotope": "139La", "quadrupole_coupling_size_MHz": 36.1, "highest_NQR_line_MHz": 7.0}, "La3": {"Vzz_1e21_V_per_m2": 5.42, "asymmetry": 0.72, "isotope": "139La", "quadrupole_coupling_size_MHz": 27.0, "highest_NQR_line_MHz": 5.47}, "Y": {"Vzz_1e21_V_per_m2": -3.39, "asymmetry": 0.23}, "Ir1": {"Vzz_1e21_V_per_m2": -16.5, "asymmetry": 0.68, "Vzz_axis": "along c", "isotope": "191Ir", "quadrupole_coupling_size_MHz": 326, "highest_NQR_line_MHz": 175}, "Ir2": {"Vzz_1e21_V_per_m2": -28.7, "asymmetry": 0.51, "Vzz_axis": "at 90° to its shortest bond (to La)", "isotope": "191Ir", "quadrupole_coupling_size_MHz": 567, "highest_NQR_line_MHz": 296}}}, "structure": {"cell": {"a": 17.097, "b": 4.357, "c": 11.545, "beta": 119.02}, "sites": [["La", "4i", 0.048, 0, 0.2325], ["La", "4i", 0.2117, 0, 0.5945], ["La", "4i", 0.3296, 0, 0.9737], ["Y", "4i", 0.4236, 0, 0.3361], ["Ir", "4i", 0.138, 0, 0.8384], ["Ir", "4i", 0.384, 0, 0.5719]], "relaxed_in": "r²SCAN", "starting_structure": "a calculated one from the Alexandria database"}, "ground_state": {"method": "r²SCAN", "program": "dft", "energy_above_hull_meV_per_atom": 21, "magnetic_order": "ferromagnetic"}, "notes_on_the_results": {"notes": ["By Löwdin's projections in the DFT code, Ir1's d orbitals hold 8.14 electrons, and dxy + dx²−y² − (dxz + dyz)/2 − dz² is −0.03, with z along the axis of Vzz; Ir2's d orbitals hold 8.12 electrons, and dxy + dx²−y² − (dxz + dyz)/2 − dz² is −0.04, with z along the axis of Vzz. These counts move charge from anions to cations, so they compare only between sites with like neighbours, and to about 0.03 electron. A positive imbalance makes Vzz more positive, but uneven p orbitals, which aren't counted, often outweigh it.", "The gradient at Ir1 and Ir2 is less sure than the known error says.", "Where the asymmetry is near 1, Vzz's sign and axis say little.", "The remaining notes are on the crystal's structure and ground state.", "DFT often gives a metal weak moments that the real one lacks, so this one's may not be real."]}, "run_times": {"this_property": ["r²SCAN single point with electric field gradients (12 atoms, 540 k-points, spin-polarised): 4.6 min on 16 vCPUs (Intel Xeon).", "r²SCAN single point with electric field gradients on a coarser k-mesh as a check (12 atoms, 240 k-points, spin-polarised): 3.3 min on 16 vCPUs (Intel Xeon).", "r²SCAN single point (12 atoms, 240 k-points, spin-polarised): 1.8 min on 16 vCPUs (AMD EPYC).", "Together these used 2.6 vCPU-hours."]}}